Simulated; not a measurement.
{"formula": "C4H11ClSi", "space_group": "Pna2_1", "property": "band gap under pressure", "method": {"name": "r²SCAN+rVV10, from cells of slightly less and more volume with the shape and atoms relaxed, at 0 K", "program": "dft", "known_error": "In our tests of r²SCAN on nine mostly stiff crystals without moments, the gap's dE/d ln V was on average 1.0 eV from the measured one and its dE/dP 7 meV per GPa, though a soft crystal's error per GPa can be many times that."}, "notes": ["Its molecules, chains or layers are only weakly bound to one another, so the modulus, and any slope per GPa, is rough.", "The remaining notes are on the crystal's structure and ground state.", "In a crystal of molecules, the gap in r²SCAN+rVV10 was typically 35 to 45% narrower than by G₀W₀ in our tests."], "caution": "Some of these results are doubtful; see the notes after them.", "values": {"gap_slope_with_pressure_meV_per_GPa": 62.3, "gap_slope_with_log_volume_eV": -0.51, "least_direct_gap_slope_with_log_volume_eV": -0.35, "hydrostatic_bulk_modulus_GPa": 8.2}, "structure": {"cell": {"a": 13.59, "b": 6.199, "c": 8.175}, "sites": [["Si", "4a", 0.1462, 0.1629, -0.0019], ["C", "4a", 0.0525, 0.2926, 0.1383], ["C", "4a", 0.1014, 0.2252, 0.7871], ["C", "4a", 0.15, 0.867, 0.0392], ["C", "4a", 0.2296, 0.7812, 0.5347], ["H", "4a", 0.0184, 0.7897, 0.6332], ["H", "4a", 0.0254, 0.1715, 0.7703], ["H", "4a", 0.0406, 0.4623, 0.1097], ["H", "4a", 0.08, 0.791, 0.0082], ["H", "4a", 0.1037, 0.3991, 0.7646], ["H", "4a", 0.1466, 0.1469, 0.694], ["H", "4a", 0.1664, 0.834, 0.1678], ["H", "4a", 0.1745, 0.6938, 0.4632], ["H", "4a", 0.2078, 0.7922, 0.9656], ["H", "4a", 0.2092, 0.768, 0.6637], ["H", "4a", 0.2262, 0.951, 0.4996], ["Cl", "4a", 0.0916, 0.2834, 0.35]], "relaxed_in": "r²SCAN+rVV10", "starting_structure": "a measured one from the Crystallography Open Database"}, "ground_state": {"method": "r²SCAN+rVV10", "program": "dft", "energy_above_hull_meV_per_atom": 101, "band_gap_eV": 5.74, "magnetic_order": "none"}, "notes_on_the_results": {"notes": ["With 2% less and more volume (steps of 0.02 in ln V), and the shape and atoms relaxed, the pressure changes by +0.18 and −0.15 GPa, which is a bulk modulus of 8.2 GPa. Each 1% of volume changes a by 0.32%, b by 0.43% and c by 0.25%.", "The r²SCAN+rVV10 gap changes by +11 meV when squeezed and by −10 meV when stretched, so dE/d ln V is −0.51 eV and dE/dP is 62.3 meV per GPa.", "The least direct gap changes by +7 meV when squeezed and by −7 meV when stretched, so its dE/d ln V is −0.35 eV and its dE/dP is 42.3 meV per GPa.", "A slope of under 1 eV in the volume is within the method's error, so even its sign is unsure.", "The remaining notes are on the crystal's structure and ground state.", "Its volume ends 7% smaller than in the measured structure from which it began. The calculation leaves out thermal and zero-point expansion."]}, "run_times": {"this_property": ["r²SCAN+rVV10 relaxation in a fixed cell, 8 runs (68 atoms, 60 k-points): from 70 s (2 steps) to 4.0 min (9 steps) on 16 vCPUs, summing to 18 min.", "r²SCAN+rVV10 single point with band energies, 3 runs (68 atoms, 18 k-points, bands at 35 k-points): 56 to 74 s each on 16 vCPUs, summing to 3.3 min.", "Together these used 5.7 vCPU-hours."]}}